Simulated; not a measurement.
{"formula": "Cs2AuBrF8", "space_group": "Immm", "property": "orbital make-up of the electronic states", "method": {"name": "r²SCAN, with Löwdin's projections of the states", "program": "our DFT code", "known_error": "In our tests on 61 crystals, our DFT code and VASP agreed within 0.05 eV on a centre and 1 point on a share nine times in ten, but another choice of orbitals often changes a share by 10 to 60% of itself, and typically moves a centre by 0.1 eV, or by 0.3 for an early metal's d and 0.7 for a metal's p."}, "notes": ["Our DFT code projects the states on free atoms' orbitals, made orthogonal by Löwdin's method, and our own script averages over energy, so counts and shares are approximate.", "A shell's centre is the mean energy of the middle 80% of its filled states, over all its element's atoms, and its marks are the means around their 10% and 90% points. Its count includes its share of the bonds, so a formally empty shell has one too.", "What a shell has below the lowest energy that is counted, as in the 2s bands of N, O and F, is left out, so its count can be short.", "Energies are from the valence-band top, and states are counted down to −12 eV, or −17 for Cs 5p. A shell may have gaps between its marks, so its centre is a mean and needn't be a level. Weight in a distant band can pull a mark far out, and the centre too.", "The shares of the highest filled and the lowest empty state are means over any states that are degenerate with them. Those within 0.3 eV can differ, since a flatter band nearby can outweigh that state.", "The rest of the states lies in shells that aren't named, such as most elements' outer s, or in no orbital, as between the atoms. Most metals' empty p shells aren't projected on, so their neighbours' counts and shares take in part of that weight.", "The empty d shell of Cs isn't projected on, so the other atoms' shares take in part of that weight.", "These states are calculated without spin–orbit coupling, which would split Au 5d, Br 4p and Cs 5p.", "The remaining notes are on the crystal's structure and ground state.", "In our tests on compounds of Rh, Ir, Pd, Pt or Au with oxygen or a halogen, the gap in r²SCAN was typically 30 to 50% narrower than HSE06's, which may itself be too wide."], "values": {"filled_shells": {"Cs 5p": {"electrons_per_atom": 6.0, "centre_eV": -5.47, "lower_mark_eV": -6.1, "upper_mark_eV": -4.1}, "Au 5d": {"electrons_per_atom": 8.6, "centre_eV": -3.06, "lower_mark_eV": -6.0, "upper_mark_eV": -0.7}, "Br 4p": {"electrons_per_atom": 3.3, "centre_eV": -3.85, "lower_mark_eV": -6.6, "upper_mark_eV": -0.1}, "F 2p": {"electrons_per_atom": 5.5, "centre_eV": -2.93, "lower_mark_eV": -5.8, "upper_mark_eV": -1.2}}, "shares_within_0.3_eV_of_the_valence_band_top_percent": {"Br 4p": 52, "F 2p": 44, "Au 5d": 3, "the rest": 1}, "shares_within_0.3_eV_of_the_conduction_band_bottom_percent": {"Au 5d": 49, "F 2p": 46, "the rest": 5}, "shares_of_the_highest_filled_state_percent": {"F 2p": 45, "Br 4p": 45, "Au 5d": 8, "the rest": 1}, "shares_of_the_lowest_empty_state_percent": {"Au 5d": 50, "F 2p": 46, "the rest": 4}}, "structure": {"cell": {"a": 5.413, "b": 6.723, "c": 12.59}, "sites": [["Cs", "4i", 0, 0, 0.2179], ["Au", "2b", 0, 0.5, 0.5], ["Br", "2d", 0.5, 0, 0.5], ["F", "4g", 0, 0.2155, 0], ["F", "4j", 0.5, 0, 0.3472], ["F", "8l", 0, 0.3021, 0.3886]], "relaxed_in": "r²SCAN", "starting_structure": "a calculated one, made by putting other elements into a structure from the Materials Project or the Crystallography Open Database and relaxing it with the learned potential PET-OMat"}, "ground_state": {"method": "r²SCAN", "program": "our DFT code", "energy_above_hull_meV_per_atom": 0, "magnetic_order": "none"}, "notes_on_the_results": {"notes": ["The highest energy at which Cs 5p holds most of the states is −5.16 eV, with no empty range between that and the next filled states."]}, "run_times": {"this_property": ["Our DFT code, r²SCAN single point with density of states (12 atoms, 5×5×5 k-mesh, 11×11×11 k-mesh for the density of states): 15 s on 16 vCPUs (Intel Xeon)."]}}